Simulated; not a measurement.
{"formula": "Ta3Nb8", "space_group": "C2/m", "property": "optical response and colour of a metal", "method": {"name": "r²SCAN", "program": "dft", "known_error": "In our tests on 21 metals, its reflectance near 633 nm missed the measured one by 4 percentage points in the median, but by 19 to 28 in copper, TiN and AuAl₂, and in an earlier test by 38 in VN."}, "notes": ["The spectrum is that of independent particles, without local fields or spin–orbit coupling. The free electrons' damping isn't calculated, but taken as 0.1 eV. The transitions between bands are smeared by 0.1 eV, and their lifetimes, which would smooth peaks and dips, are left out.", "A reflectance is a flat surface's at normal incidence, and the colour is that of its mirror reflection in daylight. They and ε are means over polarisations. The film is free-standing and has that mean ε, and the sunlight is AM1.5G. The sphere is far smaller than the wavelength, and a value for a range is a mean over photon energy. The dip is the lowest clear local minimum from 390 to 750 nm, and its place is only rough.", "The lowest plasmon is taken as the first energy at which ε₁ rises through zero with an ε₂ under 2, or under 5 if that zero is sharp. The strongest peak of energy loss can lie far higher. Over 8 eV ε₁ often grazes zero, so the plasmon can be many eV wide, and another zero could have counted. Its energy hasn't been tested against measurement."], "structure": {"cell": {"a": 13.578, "b": 4.698, "c": 7.162, "beta": 119.78}, "sites": [["Ta", "2a", 0, 0, 0], ["Ta", "4i", 0.27, 0, 0.3616], ["Nb", "4i", 0.0911, 0, 0.4571], ["Nb", "4i", 0.1821, 0, 0.9047], ["Nb", "4i", 0.3643, 0, 0.8204], ["Nb", "4i", 0.4566, 0, 0.2738]], "relaxed_in": "r²SCAN", "starting_structure": "a guess, made by putting other elements into another crystal's structure, and relaxing or resizing it with learned potentials"}, "values": {"unscreened_plasma_energy_of_free_electrons_eV": 7.27, "least_unscreened_plasma_energy_over_polarisations_eV": 7.15, "polarisation_of_plasmon_and_onset": "none, as they are those of the mean ε", "lowest_plasmon_eV": 13.56, "interband_onset_eV": null, "reflectance_percent": {"450 nm": 53, "550 nm": 49, "633 nm": 51, "650 nm": 53}, "permittivity_at_633_nm": {"ε1": -2.3, "ε2": 14}, "dip_in_reflectance": {"wavelength_nm": 570, "reflectance_percent": 49}, "interband_ε2": {"0.5 eV": 39, "0.75 eV": 12, "1 eV": 9.4, "1.25 eV": 11, "1.5 eV": 12, "2 eV": 14, "3 eV": 19, "5 eV": 25}, "plasmonic_quality_−ε1/ε2_at_633_nm": 0.17, "colour_CIELAB": {"L*": 76, "a*": 2, "b*": -3, "C*": 4}, "sunlight_absorbed_by_an_opaque_piece_percent": 31, "daylight_through_a_10_nm_film_percent": 27, "width_of_hyperbolic_range_eV": 0.0, "absorption_of_a_small_sphere_in_water_um2_per_um3": {"400 to 700 nm": 14, "700 to 1350 nm": 4.4}, "mean_interband_ε2_from_800_to_2500_nm": 13}, "ground_state": {"method": "r²SCAN", "program": "dft", "energy_above_hull_meV_per_atom": 3, "magnetic_order": "none"}, "notes_on_the_results": {"notes": ["The free electrons' plasma energy is 7.27 eV (7.4 at 48° from c, 7.2 along b and 7.1 at 19° from a). The mean ε₁ first rises through zero at 2.09 eV, but with an ε₂ of 15 that is too damped to count as a plasmon. The lowest zero that is sharp, or has little loss, is the plasmon at 13.56 eV.", "Up to 8 eV, the mean ε₂ of the transitions between bands has local peaks of 20 at 2.8 eV and 25 at 5.0 eV. It is already over 1 at 0.3 eV, the lowest energy that is looked at, so no onset is given. A clear window, in which it stays under 1 just above the plasmon, is looked for only where the plasmon lies under 5 eV.", "Between 0.5 and 5 eV, a small sphere of it in water absorbs with its most prominent peak at 3.89 eV, where its cross-section for each volume is 29 μm² per μm³ and ε is 0.52 + 13i for the polarisation that absorbs most. The sphere's plasmon needs ε₁ near −3.5 and a small ε₂.", "From 3.81 eV to 3.88 eV, ε₁ is negative for one polarisation and positive for another, and that is the widest of several such stretches. But to count as hyperbolic it has to be larger in size than ε₂ in both, and no such range is 0.05 eV wide. Within that stretch it comes nearest at 3.84 eV, where ε is −0.29 + 14i at 8° from c and 0.26 + 13i along b."]}, "run_times": {"this_property": ["r²SCAN single point with independent-particle optics (11 atoms, 288 k-points, 114 empty bands, k·p interpolation between the k-points): 29 min on 16 vCPUs (AMD EPYC)."]}}